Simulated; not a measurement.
{"formula": "As2O3", "space_group": "P2_1/c", "property": "relaxed structure and ground state", "method": {"name": "PBE", "program": "VASP 6.6.1", "in_general": "The crystal is relaxed with density functional theory in VASP, a plane-wave PAW code, using PBE, a GGA functional, with spin. DFT starts from a learned potential's guess (PET-MAD or PET-OMat) where that lies near the starting structure, and from the starting structure too where the guess goes far. A few collinear magnetic orders are tried wherever a moment survives, and the relaxation keeps the starting symmetry unless such an order lowers it. All this is at 0 K, for perfectly ordered crystals, without zero-point energy, spin–orbit coupling, a Hubbard U or long-range dispersion forces. VASP gives the energies, forces and stresses, and our own optimiser moves the atoms and the cell, with the stress corrected for the finite cutoff."}, "caution": "Some of these results are doubtful; see the notes after them.", "structure": {"cell": {"a": 4.67, "b": 14.366, "c": 7.124, "beta": 127.03}, "sites": [["As", "4e", 0.1195, 0.1604, 0.1192], ["As", "4e", 0.2711, 0.1135, 0.7396], ["O", "4e", 0.0117, 0.6179, 0.665], ["O", "4e", 0.1231, 0.2164, 0.5586], ["O", "4e", 0.3371, 0.6525, 0.4743]], "relaxed_in": "PBE", "starting_structure": "a measured one from the Crystallography Open Database", "before_relaxation": {"space_group": "P2_1/c", "cell": {"a": 4.53, "b": 12.99, "c": 6.698, "beta": 128.56}, "sites": [["As", "4e", 0.1459, 0.1496, 0.1416], ["As", "4e", 0.2846, 0.1017, 0.7423], ["O", "4e", 0.01, 0.6025, 0.6613], ["O", "4e", 0.1271, 0.219, 0.5647], ["O", "4e", 0.3156, 0.6381, 0.4608]]}}, "values": {"volume_Å3_per_atom": 19.08, "density_g_per_cm3": 3.44, "formation_energy_eV_per_atom": -1.192, "band_gap_eV": 4.09, "least_direct_gap_eV": 4.22, "magnetic_order": "none"}, "measured": ["Measured at an unlisted temperature: a = 4.530 Å, b = 12.990 Å, c = 6.698 Å and β = 128.56° (Pertlik, Monatshefte für Chemie - Chemical Monthly, 1978; COD 9009693). The relaxed volume is 23.8% larger. In the measured cell, the relaxed fractional coordinates put every atom within 0.21 Å of its measured place."], "notes_on_the_results": {"notes": ["Relaxed As₂O₃: space group P2_1/c, 20 atoms in the primitive cell, 19.08 Å³ per atom, 3.44 g/cm³", "Neighbours: As1 has 3 O (1 at 1.81, 1 at 1.82 and 1 at 1.83 Å) [AsO₃ trigonal pyramid]. As2 has 3 O (1 at 1.80, 1 at 1.81 and 1 at 1.82 Å) [AsO₃ trigonal pyramid]. O1 has 2 As at 1.81 and 1.83 Å (126° apart). O2 has 2 As at 1.80 and 1.82 Å (133° apart). O3 has 2 As at 1.81 and 1.82 Å (127° apart).", "The strongest bonds, judged by their lengths, form layers, and the shortest contact between those is As–O at 4.07 Å.", "Formation energy: −1.192 eV per atom, from grey As (space group R-3m) and O₂ molecules.", "Magnetism: no moments survive from a start with parallel spins.", "Band gap (PBE): 4.09 eV, indirect, from the zone-boundary point k = (0, 0.5, 0) to a point near k = (0.29, 0, −0.58). The least direct gap is 4.22 eV, at a point near k = (0.24, 0, −0.53). Here k is in the reciprocal axes of the conventional cell."], "on_the_method": {"caveats": ["Its layers, chains or molecules are all but unbound in this functional, so its volume probably depends on where the relaxation stopped."]}}, "run_times": {"this_calculation": ["VASP, PBE single point (20 atoms, 16 k-points, spin-polarised, light settings): 55 s on 32 vCPUs (Intel Xeon).", "The learned potential PET-OMat, finite-difference Hessian to precondition DFT's relaxation, 3 runs (20 atoms): 11 to 13 s each on 4 vCPUs (AMD EPYC), summing to 37 s.", "VASP, PBE relaxation, 3 runs (20 atoms): from 2.6 min (16 k-points, 3 steps) to 7.7 min (16 k-points, 10 steps) on 32 vCPUs (Intel Xeon), summing to 14 min.", "VASP, PBE single point with band energies (20 atoms, 24 k-points, bands at 143 k-points): 4.2 min on 32 vCPUs (Intel Xeon).", "Together these used 10 vCPU-hours."]}}